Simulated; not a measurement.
{"material": "amorphous Ta₅₉Sc₂₃Ti₁₃La₅ oxide", "nominal_atomic_percent": {"La": 1.58, "O": 68.3, "Sc": 7.29, "Ta": 18.7, "Ti": 4.12}, "how_its_cells_were_made": "The learned potential PET-MAD-S 1.6 cooled 6 melts of about 100 atoms (starting temperature 3900 to 4400 K) at 87 to 96 K/ps, with its pressure corrected to DFT's, to 45% of their starting temperature, and then to 300 K in a few ps. VASP, in r²SCAN+rVV10 without spin, then relaxed each glass's atoms and volume at 0 K. Springs kept the hot anions from pairing. So fast a quench leaves more disorder than a real glass has, and the composition may really crystallise or unmix.", "cell": "Number 6 of 6. One cell's values scatter about the glass's.", "atoms_in_the_cell": {"La": 1, "O": 69, "Sc": 8, "Ta": 19, "Ti": 4}, "structure": {"method": "A learned potential's quench, last relaxed in r²SCAN+rVV10 by our DFT code.", "cubic_cell_side_angstrom": 11.033, "positions_angstrom": {"La": [[6.9, 9.45, 0.09]], "O": [[10.3, 7.13, 8.07], [3.03, 7.11, 8.62], [3.22, 0.42, 2.03], [3.61, 7.57, 2.72], [6.08, 4.94, 4.17], [2.36, 3.45, 8.15], [3.51, 5.48, 10.61], [7.75, 0.65, 10.32], [0.29, 0.96, 0.72], [8.6, 1.27, 1.95], [1.47, 9.48, 2.16], [10.24, 0.46, 9.49], [8.23, 7.16, 6.17], [6.55, 7.19, 1.4], [2.88, 8.72, 6.13], [10.53, 7.88, 5.49], [4.01, 2.54, 3.42], [2.82, 7.8, 0.47], [8.24, 4.56, 6.26], [0.09, 4.87, 5.13], [2.67, 0.26, 5.05], [5.42, 8.02, 9.66], [6.23, 5.38, 10.19], [10.12, 0.54, 3.84], [3.75, 9.89, 8.33], [9.12, 2.79, 0.09], [8.21, 7.59, 10.19], [9.44, 6.22, 3.77], [1.64, 4.58, 1.04], [10.39, 3.82, 2.47], [9.68, 8.81, 3.08], [4.33, 5.23, 2.18], [2.06, 5.05, 3.45], [0.29, 8.2, 10.52], [8.79, 5.17, 9.75], [10.64, 4.21, 7.61], [0.49, 10.44, 6.13], [3.12, 3.61, 5.81], [5.18, 7.22, 7.36], [6.76, 10.16, 8.62], [9.58, 6.52, 0.88], [8.05, 2.92, 3.82], [1.25, 9.19, 8.1], [6.75, 7.92, 4.0], [4.51, 9.79, 3.38], [8.2, 9.88, 4.76], [5.71, 2.93, 6.19], [7.08, 10.23, 2.51], [0.29, 5.34, 9.91], [0.68, 2.35, 5.77], [1.52, 0.7, 8.14], [4.51, 4.89, 7.91], [7.64, 4.44, 1.39], [5.45, 1.61, 0.47], [4.11, 6.32, 4.96], [5.38, 2.52, 8.94], [2.29, 10.53, 10.59], [5.73, 0.7, 4.51], [5.7, 9.51, 6.1], [0.39, 2.78, 9.79], [1.81, 5.88, 6.62], [9.33, 10.03, 0.99], [0.87, 6.81, 2.23], [4.57, 9.96, 0.5], [9.13, 1.16, 6.51], [9.22, 9.68, 7.66], [8.35, 2.6, 8.67], [3.75, 1.11, 7.11], [2.73, 2.04, 10.54]], "Sc": [[6.82, 2.5, 10.28], [3.84, 4.38, 4.07], [10.91, 8.45, 1.55], [5.41, 6.67, 3.19], [8.49, 0.42, 8.27], [1.95, 4.07, 10.2], [9.79, 5.83, 6.43], [2.32, 8.65, 9.7]], "Ta": [[5.42, 9.1, 7.95], [4.27, 2.88, 7.49], [7.62, 6.09, 0.34], [3.35, 6.98, 6.53], [6.29, 9.91, 4.31], [7.06, 3.75, 5.17], [3.95, 0.77, 3.81], [9.51, 0.8, 0.27], [3.25, 9.23, 1.83], [2.74, 6.01, 1.5], [4.73, 6.17, 9.26], [0.15, 5.31, 3.26], [8.66, 7.8, 4.53], [10.7, 8.84, 7.11], [2.44, 10.63, 6.9], [9.78, 3.65, 9.26], [10.17, 6.8, 10.02], [1.17, 0.94, 10.0], [1.37, 3.95, 6.54]], "Ti": [[10.57, 0.94, 5.54], [8.91, 10.53, 2.96], [3.93, 0.77, 0.35], [8.74, 3.16, 2.12]]}}, "density": {"method": "The volume that VASP's r²SCAN+rVV10 gave after the learned potential's quench.", "known_error": "It was 4% from the measured density (root mean square) in 45 oxide glasses and dense films.", "g_per_cm3": 6.47}, "thermal_conductivity": {"method": "Calculated by the harmonic theory of Allen and Feldman, in r²SCAN+rVV10 without spin, by our plane-wave PAW DFT code. That relaxed the cell's atoms again at its volume, to 0.003 eV/Å, and found its force constants by perturbation theory, at 500 eV and Γ. They were interpolated to 4×4×4 wavevectors, with the long-ranged forces of the Born charges. A mode's diffusivity sums its couplings to the others by the heat flux, and we gave that sum's delta function a Gaussian's standard deviation of 1.1 meV, which is four spacings of the lower half of the modes. The modes have Bose–Einstein statistics, and the structure is frozen at every temperature. Anharmonicity, the long free paths of sound waves, any electrons' heat and a film's interfaces are left out.", "known_error": "It usually reads low, and it failed its check on films. For about 55 bulk oxide glasses at room temperature, it gave a median 0.8 of the measured value, and 0.65 to 1.1 for eight in ten. About a quarter of those were measured as diffusivities, which we multiplied by our own heat capacities. For 19 oxide and nitride films the median was 0.8 too, but that range was 0.5 to 1.6, and it predicted the changes between one laboratory's films no better than assuming none. In–Zn and In–Ga–Zn oxides read 0.45 to 0.75, and no oxide of Hf or Zr could be checked. Other temperatures are nearly unchecked, and the cold values can be much lower still, as Si₃N₄'s was at 100 K.", "at_300_k_w_per_m_k": 0.738, "along_x_y_and_z_at_300_k_w_per_m_k": [0.745, 0.747, 0.723], "by_temperature_w_per_m_k": {"100 K": 0.363, "150 K": 0.502, "200 K": 0.606, "250 K": 0.682, "300 K": 0.738, "400 K": 0.812, "500 K": 0.854, "600 K": 0.88}}, "dielectric_response": {"method": "Perturbation theory in r²SCAN+rVV10 by our DFT code, on a shifted 2×2×2 mesh, with the ions' part from the harmonic modes at Γ. One soft mode can dominate that part in a cell.", "known_error": "These weren't themselves checked against measurements. In 356 oxide cells both constants were a median 2% above those of a method in VASP, whose static constant erred by about 25% against measured oxides. That one was 1.6 to 1.8 times too high for five of nine films with much La or Zr, and only 0.4 to 0.6 of the four highest measured constants, those of Nb₂O₅, SrTa₂O₆, LaLuO₃ and a bismuth borate.", "electronic_dielectric_constant": 4.34, "static_dielectric_constant": 20.4, "mean_born_charges_e": {"La": 4.51, "O": -2.47, "Sc": 4.24, "Ta": 5.95, "Ti": 4.8}}, "run_times": ["r²SCAN+rVV10 relaxation, perturbation theory with a field and Allen–Feldman sums in our DFT code (101 atoms): 475 s on 16 vCPUs (AMD EPYC)."]}